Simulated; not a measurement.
{"formula": "Hf6ON2", "space_group": "P-31m", "property": "optical response and colour of a metal", "method": {"name": "r²SCAN", "program": "dft", "known_error": "In our tests on 21 metals, its reflectance near 633 nm missed the measured one by 4 percentage points in the median, but by 19 to 28 in copper, TiN and AuAl₂, and in an earlier test by 38 in VN."}, "notes": ["The spectrum is that of independent particles, without local fields or spin–orbit coupling. The free electrons' damping isn't calculated, but taken as 0.1 eV. The transitions between bands are smeared by 0.1 eV, and their lifetimes, which would smooth peaks and dips, are left out.", "A reflectance is a flat surface's at normal incidence, and the colour is that of its mirror reflection in daylight. They and ε are means over polarisations. The film is free-standing and has that mean ε, and the sunlight is AM1.5G. The sphere is far smaller than the wavelength, and a value for a range is a mean over photon energy. The dip is the lowest clear local minimum from 390 to 750 nm, and its place is only rough.", "The lowest plasmon is taken as the first energy at which ε₁ rises through zero with an ε₂ under 2, or under 5 if that zero is sharp. The strongest peak of energy loss can lie far higher. Over 8 eV ε₁ often grazes zero, so the plasmon can be many eV wide, and another zero could have counted. Its energy hasn't been tested against measurement."], "values": {"unscreened_plasma_energy_of_free_electrons_eV": 2.66, "least_unscreened_plasma_energy_over_polarisations_eV": 2.61, "polarisation_of_plasmon_and_onset": "none, as they are those of the mean ε", "lowest_plasmon_eV": 17.3, "interband_onset_eV": null, "reflectance_percent": {"450 nm": 41, "550 nm": 45, "633 nm": 41, "650 nm": 39}, "permittivity_at_633_nm": {"ε1": 7.9, "ε2": 13}, "dip_in_reflectance": {"wavelength_nm": 700, "reflectance_percent": 36}, "interband_ε2": {"0.5 eV": 61, "0.75 eV": 35, "1 eV": 23, "1.25 eV": 18, "1.5 eV": 13, "2 eV": 14, "3 eV": 11, "5 eV": 8.6}, "colour_CIELAB": {"L*": 72, "a*": -2, "b*": 4, "C*": 5}, "sunlight_absorbed_by_an_opaque_piece_percent": 51, "daylight_through_a_10_nm_film_percent": 31, "width_of_hyperbolic_range_eV": 0.0, "absorption_of_a_small_sphere_in_water_um2_per_um3": {"400 to 700 nm": 15, "700 to 1350 nm": 8.5}, "mean_interband_ε2_from_800_to_2500_nm": 27}, "structure": {"cell": {"a": 5.575, "c": 5.11}, "sites": [["Hf", "6k", 0.3362, 0, 0.2536], ["O", "1a", 0, 0, 0], ["N", "2d", "1/3", "2/3", 0.5]], "relaxed_in": "r²SCAN", "starting_structure": "a calculated one from the Alexandria database"}, "ground_state": {"method": "r²SCAN", "program": "dft", "energy_above_hull_meV_per_atom": 44, "magnetic_order": "none"}, "notes_on_the_results": {"notes": ["The DFT code found the electrons' ground state again for the spectrum, with its own PAW datasets, at the structure that an earlier build had relaxed. The spectrum's ε₁ includes, at each photon energy, the part from the empty bands above those that are summed, and from the atoms' cores where their datasets allow that.", "The free electrons' plasma energy is 2.66 eV (2.7 across c and 2.6 along c). The mean ε₁ first rises through zero at 1.58 eV, but with an ε₂ of 12 that is too damped to count as a plasmon. The lowest zero that is sharp, or has little loss, is the plasmon at 17.30 eV.", "Up to 8 eV, the mean ε₂ of the transitions between bands has a local peak of 16 at 2.1 eV. It is already over 1 at 0.3 eV, the lowest energy that is looked at, so no onset is given. A clear window, in which it stays under 1 just above the plasmon, is looked for only where the plasmon lies under 5 eV.", "At 633 nm, depending on the polarisation, it reflects 39% across c and 45% along c, a contrast of 6 points.", "Between 0.5 and 5 eV, a small sphere of it in water absorbs with its most prominent peak at 1.64 eV, where its cross-section for each volume is 13 μm² per μm³ and ε is −2.8 + 12i for the polarisation that absorbs most. By 5 eV that cross-section has risen further, to 44. The sphere's plasmon needs ε₁ near −3.5 and a small ε₂.", "From 4.00 eV to 4.66 eV, ε₁ is negative for one polarisation and positive for another, and that is the widest of several such stretches. But to count as hyperbolic it has to be larger in size than ε₂ in both, and no such range is 0.05 eV wide. Within that stretch it comes nearest at 4.40 eV, where ε is 2.6 + 9.3i across c and −1.1 + 7.7i along c.", "ε₁ only grazes zero at the plasmon of 17.30 eV, so a small change in ε₁ would remove that crossing. At energies just above the plasmon it stays under 0.01, and it turns negative again at 17.34 eV. Its widest positive stretch after that is from 19.07 eV to the spectrum's end, at 24.00 eV."]}, "run_times": {"this_property": ["r²SCAN single point with independent-particle optics (9 atoms, 576 k-points, 74 empty bands, k·p interpolation between the k-points): 1.9 min on 16 vCPUs (Intel Xeon)."]}}